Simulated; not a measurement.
{"material": "NbB", "structure_type": "space group Cmcm", "space_group": "Cmcm (63)", "method": "Plane-wave PAW DFT, on a perfect, fully ordered crystal. r²SCAN, PBEsol and RPBE each relaxed it at 0 K within its space group, and searched its primitive cell for a lower electronic or magnetic state. Each keeps its own lattice. The main method is r²SCAN, whose lattice and moments any further method takes, with no such search. Spin–orbit coupling is left out unless it's named. Each film or square line is a flawless single crystal at 295 K, with the bulk's bands, and with walls that are assumed to scatter every electron diffusely. Grain boundaries, liners, surface states and confinement are left out, so the narrowest widths only show that model's limit. It's solved in the relaxation-time approximation, in which each state takes the transport time of the nearest patch of the Fermi surface in the bulk's full Boltzmann solution for scattering by phonons. A mean is over 192 evenly spread orientations, as for long grains in series.", "lab_check": "This model passed its lab check on elemental metals' films. With diffuse faces the main method differed from 16 measured rises in resistivity of thin single-crystal films, of 6 elemental metals and nearly all from one laboratory, by 39% on average (12 too low), where our limit for passing is 50%, and gave about half of the one magnet's. It differed from 12 less certain values by a factor of 1.5 on average. An earlier study of this model missed a stricter limit on more films. Lines are unchecked. No compound has a firm check.", "conventional_cell_by_method": {"r²SCAN": {"a_A": 3.2981, "b_A": 8.745, "c_A": 3.1668}, "PBEsol": {"a_A": 3.2772, "b_A": 8.6899, "c_A": 3.1523}, "RPBE": {"a_A": 3.3194, "b_A": 8.7967, "c_A": 3.1857}}, "primitive_cell_in_r²SCAN": {"vectors_A": [[1.6491, -4.3725, 0.0], [1.6491, 4.3725, 0.0], [0.0, 0.0, 3.1668]], "fractional_sites": [["Nb", 0.8547, 0.1453, 0.25], ["Nb", 0.1453, 0.8547, 0.75], ["B", 0.5583, 0.4417, 0.25], ["B", 0.4417, 0.5583, 0.75]]}, "largest_difference_from_a_fuller_solution_on_the_Cartesian_axes_at_5_to_20_nm_percent": {"r²SCAN": 1.0, "PBEsol": 1.0, "RPBE": 0.8, "r²SCAN with spin–orbit coupling": 1.0}, "widths_nm": [2, 3, 4, 5, 7, 10, 15, 20, 30, 50], "mean_resistivity_uohm_cm": {"r²SCAN": {"bulk": 9.78, "film": [40.1, 31.3, 26.5, 23.5, 19.9, 17.0, 14.6, 13.4, 12.1, 11.1], "line": [81.5, 58.1, 46.3, 39.1, 30.8, 24.5, 19.5, 17.0, 14.5, 12.5]}, "PBEsol": {"bulk": 8.98, "film": [38.2, 29.7, 25.1, 22.2, 18.8, 16.0, 13.7, 12.5, 11.3, 10.3], "line": [78.6, 55.9, 44.4, 37.4, 29.4, 23.3, 18.4, 16.0, 13.5, 11.6]}, "RPBE": {"bulk": 10.3, "film": [41.0, 32.0, 27.2, 24.2, 20.5, 17.6, 15.2, 13.9, 12.6, 11.6], "line": [82.4, 58.9, 47.0, 39.8, 31.4, 25.0, 20.0, 17.5, 15.0, 13.0]}, "r²SCAN with spin–orbit coupling": {"bulk": 10.1, "film": [41.1, 32.0, 27.2, 24.1, 20.4, 17.5, 15.1, 13.8, 12.5, 11.5], "line": [83.0, 59.2, 47.2, 39.9, 31.5, 25.0, 20.0, 17.4, 14.9, 12.8]}}, "least_and_most_of_the_orientations_tried_in_r²SCAN_uohm_cm": {"film": {"5 nm": [18.9, 35.5], "10 nm": [14.0, 24.8], "20 nm": [11.2, 18.8]}, "line": {"5 nm": [32.0, 61.0], "10 nm": [20.4, 36.6], "20 nm": [14.2, 24.2]}}, "by_top_face_in_r²SCAN_uohm_cm": {"(001), with the current along [100]": {"film": {"5 nm": 35.5, "10 nm": 24.8, "20 nm": 18.8}, "line": {"5 nm": 61.0, "10 nm": 36.5, "20 nm": 24.2}}, "(001), with the current at right angles to [100]": {"film": {"5 nm": 21.3, "10 nm": 15.4, "20 nm": 12.0}, "line": {"5 nm": 32.1, "10 nm": 20.5, "20 nm": 14.6}}, "(100), with the current along [001]": {"film": {"5 nm": 20.4, "10 nm": 14.6, "20 nm": 11.4}, "line": {"5 nm": 33.6, "10 nm": 21.0, "20 nm": 14.5}}, "(100), with the current at right angles to [001]": {"film": {"5 nm": 19.1, "10 nm": 14.2, "20 nm": 11.4}, "line": {"5 nm": 32.0, "10 nm": 20.5, "20 nm": 14.6}}, "(010), with the current along [001]": {"film": {"5 nm": 20.6, "10 nm": 14.8, "20 nm": 11.5}, "line": {"5 nm": 33.6, "10 nm": 21.0, "20 nm": 14.5}}, "(010), with the current at right angles to [001]": {"film": {"5 nm": 33.5, "10 nm": 23.6, "20 nm": 18.0}, "line": {"5 nm": 61.0, "10 nm": 36.6, "20 nm": 24.2}}, "(110), with the current along [001]": {"film": {"5 nm": 20.1, "10 nm": 14.5, "20 nm": 11.3}, "line": {"5 nm": 33.6, "10 nm": 20.9, "20 nm": 14.4}}, "(110), with the current at right angles to [001]": {"film": {"5 nm": 20.8, "10 nm": 15.2, "20 nm": 12.1}, "line": {"5 nm": 35.9, "10 nm": 22.6, "20 nm": 15.7}}, "(101), with the current along [10-1]": {"film": {"5 nm": 22.7, "10 nm": 16.8, "20 nm": 13.6}, "line": {"5 nm": 40.8, "10 nm": 25.8, "20 nm": 18.0}}, "(101), with the current at right angles to [10-1]": {"film": {"5 nm": 19.5, "10 nm": 14.4, "20 nm": 11.5}, "line": {"5 nm": 32.0, "10 nm": 20.5, "20 nm": 14.5}}, "(011), with the current along [100]": {"film": {"5 nm": 35.4, "10 nm": 24.6, "20 nm": 18.6}, "line": {"5 nm": 61.0, "10 nm": 36.6, "20 nm": 24.2}}, "(011), with the current at right angles to [100]": {"film": {"5 nm": 21.2, "10 nm": 15.2, "20 nm": 11.9}, "line": {"5 nm": 32.3, "10 nm": 20.6, "20 nm": 14.5}}, "(111), with the current along [10-1]": {"film": {"5 nm": 22.9, "10 nm": 17.0, "20 nm": 13.7}, "line": {"5 nm": 40.9, "10 nm": 25.8, "20 nm": 18.0}}, "(111), with the current at right angles to [10-1]": {"film": {"5 nm": 20.3, "10 nm": 14.9, "20 nm": 11.8}, "line": {"5 nm": 33.0, "10 nm": 21.0, "20 nm": 14.8}}}, "mean_resistivity_of_a_10_nm_line": {"range_across_methods_as_percent_of_their_mean": 7.3, "over_copper's_in_the_same_functional": {"r²SCAN": 3.01, "PBEsol": 2.9, "RPBE": 2.88, "r²SCAN with spin–orbit coupling": 3.08}}, "mean_resistivity_of_a_5_nm_line": {"range_across_methods_as_percent_of_their_mean": 6.4, "over_copper's_in_the_same_functional": {"r²SCAN": 2.69, "PBEsol": 2.61, "RPBE": 2.58, "r²SCAN with spin–orbit coupling": 2.75}}, "run_times": ["r²SCAN relaxation of the crystal, with a search for lower electronic states, in the DFT code (4 atoms): 87 s on 32 vCPUs (Intel Xeon).", "PBEsol relaxation of the crystal, with a search for lower electronic states, in the DFT code (4 atoms): 129 s on 32 vCPUs (Intel Xeon).", "RPBE relaxation of the crystal, with a search for lower electronic states, in the DFT code (4 atoms): 79 s on 32 vCPUs (AMD EPYC).", "r²SCAN phonons and phonon-limited resistivity, in the DFT code (4 atoms): 1,063 s on 32 vCPUs (Intel Xeon).", "PBEsol phonons and phonon-limited resistivity, in the DFT code (4 atoms): 1,070 s on 32 vCPUs (AMD EPYC 9755).", "RPBE phonons and phonon-limited resistivity, in the DFT code (4 atoms): 810 s on 32 vCPUs (Intel Xeon).", "r²SCAN with spin–orbit coupling phonons and phonon-limited resistivity, in the DFT code (4 atoms): 4,355 s on 32 vCPUs (AMD EPYC)."]}